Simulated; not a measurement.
{"formula": "ZrRuGa2", "space_group": "P2_1/m", "property": "optical response and colour of a metal", "method": {"name": "r²SCAN", "program": "dft", "known_error": "In our tests on 21 metals, its reflectance near 633 nm missed the measured one by 4 percentage points in the median, but by 19 to 28 in copper, TiN and AuAl₂, and in an earlier test by 38 in VN."}, "notes": ["The spectrum is that of independent particles, without local fields or spin–orbit coupling. The free electrons' damping isn't calculated, but taken as 0.1 eV. The transitions between bands are smeared by 0.1 eV, and their lifetimes, which would smooth peaks and dips, are left out.", "A reflectance is a flat surface's at normal incidence, and the colour is that of its mirror reflection in daylight. They and ε are means over polarisations. The film is free-standing and has that mean ε, and the sunlight is AM1.5G. The sphere is far smaller than the wavelength, and a value for a range is a mean over photon energy.", "The lowest plasmon is taken as the first energy at which ε₁ rises through zero with an ε₂ under 2, or under 5 if that zero is sharp. The strongest peak of energy loss can lie far higher. Over 8 eV ε₁ often grazes zero, so the plasmon can be many eV wide, and another zero could have counted. Its energy hasn't been tested against measurement."], "values": {"unscreened_plasma_energy_of_free_electrons_eV": 3.65, "least_unscreened_plasma_energy_over_polarisations_eV": 2.55, "polarisation_of_plasmon_and_onset": "in the direction in which the crystal conducts best", "lowest_plasmon_eV": 17.81, "interband_onset_eV": null, "reflectance_percent": {"450 nm": 49, "550 nm": 51, "633 nm": 51, "650 nm": 51}, "permittivity_at_633_nm": {"ε1": 3.9, "ε2": 21}, "interband_ε2": {"0.5 eV": 44, "0.75 eV": 40, "1 eV": 35, "1.25 eV": 28, "1.5 eV": 26, "2 eV": 21, "3 eV": 17, "5 eV": 9.9}, "colour_CIELAB": {"L*": 76, "a*": 1, "b*": 1, "C*": 2}, "sunlight_absorbed_by_an_opaque_piece_percent": 45, "daylight_through_a_10_nm_film_percent": 23, "width_of_hyperbolic_range_eV": 0.0, "absorption_of_a_small_sphere_in_water_um2_per_um3": {"400 to 700 nm": 13, "700 to 1350 nm": 5.1}, "mean_interband_ε2_from_800_to_2500_nm": 34}, "structure": {"cell": {"a": 4.32, "b": 6.174, "c": 5.244, "beta": 109.56}, "sites": [["Zr", "2e", 0.0612, 0.25, 0.1551], ["Ru", "2e", 0.8555, 0.25, 0.6026], ["Ga", "4f", 0.4076, 0.0474, 0.7382]], "relaxed_in": "r²SCAN", "starting_structure": "a calculated one from the Alexandria database"}, "ground_state": {"method": "r²SCAN", "program": "dft", "energy_above_hull_meV_per_atom": 65, "magnetic_order": "none"}, "notes_on_the_results": {"notes": ["The free electrons' plasma energy is 3.65 eV (4.3 perpendicular to the ab plane, 3.9 along a and 2.5 along b). The plasmon is given for light polarised in the direction in which the crystal conducts best. That polarisation's ε₁ first rises through zero at 0.85 eV, but with an ε₂ of 27 that is too damped to count as a plasmon. The lowest zero that is sharp, or has little loss, is the plasmon at 17.81 eV.", "For light polarised in the direction in which the crystal conducts best, the ε₂ of the transitions between bands is already over 1 at 0.3 eV, the lowest energy that is looked at, so no onset is given. A clear window, in which it stays under 1 just above the plasmon, is looked for only where the plasmon lies under 5 eV.", "At 633 nm, by axis, ε is 1.1 + 19i at 15° from a, 1.9 + 24i along b and 8.7 + 21i at 34° from c. Depending on the polarisation, the reflectance runs from 43 to 55%, a contrast of 12 points.", "The absorption of a small sphere of it in water has no strong, clear peak between 0.5 and 5 eV, but rises to 49 μm² per μm³ by 5 eV. The sphere's plasmon needs ε₁ near −3.5 and a small ε₂.", "From 2.40 eV to 5.31 eV, ε₁ is negative for one polarisation and positive for another, and that is the widest of several such stretches. But to count as hyperbolic it has to be larger in size than ε₂ in both, and no such range is 0.05 eV wide. Within that stretch it comes nearest at 3.32 eV, where ε is −3.4 + 16i at 8° from c and 4.3 + 15i nearly perpendicular to the bc plane."]}, "run_times": {"this_property": ["r²SCAN single point with independent-particle optics (8 atoms, 448 k-points, 116 bands, k·p interpolation between the k-points): 4.0 min on 4 vCPUs (Intel Xeon)."]}}